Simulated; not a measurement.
{"property": "core-level binding energies and their shifts (XPS)", "surface": "bare α-Al₂O₃(0001)", "species": "SiMe3(OH) (hydroxytrimethylsilane), after a reaction on the surface. It is split into C2H7OSi (bonded to the surface's Al and O) and CH3 (bonded to the surface's Al). Within the adsorbate 1 Si–C bond opened. Within the slab 1 Al–O bond opened.", "structure_from": "r²SCAN+rVV10 in our DFT code relaxed it, after a search with a learned potential. That search was for the whole adsorbate and met this product on the way, so other products may lie lower, and the barrier to it wasn't calculated. In that functional it lies at -2.04 eV from the clean slab and the free adsorbate.", "series": ["Core levels of the products of the adsorption of trimethylsilyl compounds, Me3SiX, on bare α-Al₂O₃(0001), changing the group X", "Core levels of the products of the adsorption of SiMe3(OH) on bare oxides, changing the oxide", "Core levels of the products of the adsorption of SiMe3(OH) on α-Al₂O₃(0001), changing how the surface is ended"], "slab": "The slab was cut from the bulk crystal, with 4 Al–O₃–Al layers, of which the lowest is held. Its back is bare and relaxed. Here its cell has 56 Al, 85 O, Si, 3 C and 10 H in all, on 1.37 nm², which makes 0.73 of the added species per nm².", "definition": "A binding energy is the energy that takes one electron out of that atom's core shell, with the other electrons relaxed and the nuclei held, as in the main line of an X-ray photoelectron spectrum (XPS). It counts from the clean face's vacuum level, with the substrate's own lines held where they are on the clean face, as spectra are aligned in practice. A measured spectrum counts from the sample's Fermi level, and so lies several eV lower, so it's the distances between the lines here, the substrate's included, that compare with one. A shift is this line less the other, so that a positive one is a higher binding energy. Its initial-state part is the change in the depth of the shell's Kohn–Sham level without a hole, and its final-state part is the rest, which is negative where the hole is better screened. Satellites, multiplets and vibrations are left out.", "method": "Plane-wave PAW DFT in VASP 6.6.1, in r²SCAN, HSE06 and PBEsol, all on that one structure, with a cutoff of 450 eV, real-space projectors, Gaussian smearing of 0.05 eV, the Γ point, and the Coulomb kernel cut off across the vacuum. The PAW files are Al_GW, O, Si_GW, C and H. Each energy is the difference of two self-consistent total energies, with and without the hole (ΔSCF). The hole is spherical and has no spin, and the rest of the core is frozen. The runs have no spin. The electron leaves the slab. Our own classical correction turns the thin slab, with a hole in every cell, into a thick solid with one hole. It treats the hole as a charge in a layered dielectric (after Komsa and Pasquarello, Phys. Rev. Lett. 110, 095505, 2013), whose permittivity is the slab's own answer to a field in r²SCAN. With a hole the bands' fillings are held, with few or no empty bands, so VASP's warnings of too few bands and of their order are expected. The energy is minimised until a step gains under 3 meV, or for at most 16 steps (twice, if those still gain over 30), in PBEsol from the ground state's orbitals, and then in each other functional from the last one's. That aims at the state which grows out of the ground state, though where the hole pulls an empty level down, electrons can drift into it. Charges are Bader's, from critic2, and count the hole's own. They're only a rough guide to a shift, since a hole makes its atom's basin swell, and the border between two atoms of one element moves easily. So a species' gain of Bader electrons overstates what the hole draws from the slab, most of all where its atom is bonded to the surface. A bond here is a distance within about 0.4 Å of the sum of two covalent radii. For H that is 0.3 Å, so a line's fragment may be named without an H that bridges to the surface.", "scale": "The calculation gives only differences, so each functional is made to match one measured line of each element, which no shift depends on: Si 2p3/2 at 107.1 eV in SiH4 gas (our estimate from the 107.3 eV that Ozaki et al., 2016 give for Si 2p, which we take for the doublet's centre); O 1s at 539.9 eV in H2O gas (as given by Ozaki et al., 2016); C 1s at 290.84 eV in CH4 gas (as given by Wang and Chong, 2025); Al 2p3/2 at 72.7 eV from the Fermi level in aluminium (as given by Preobrajenski et al., 2021), with HSE06 made to match r²SCAN on AlCl3 gas instead. ", "known_errors": "Our lab check was on OH, water and small molecules on oxides, half of them on TiO₂. r²SCAN missed 14 measured shifts between two lines of one element in one sample by 0.30 eV on average, or 11% of their mean size (HSE06 by 0.31 eV and PBEsol by 0.29 eV), and by 1.1 at most, and had the right sign in 14 of the 14 of 0.2 eV or more. It missed 4 distances between lines of unlike elements by 0.34 eV on average, or 0.16% (HSE06 by 0.26 eV and PBEsol by 0.53 eV), and by 0.5 at most. That met our own marks. It had no case like this one, with such a species on this sort of substrate, so these values' errors may be larger. The scale of Al is set in a metallic crystal, and carries over to other materials less well. On such scales r²SCAN's binding energies of gases were off from measurements by -0.1 to +0.1 eV for Sn, -1.2 to -0.3 eV for Ti, -1.1 to -0.3 eV for Cr, +0.3 to +0.4 eV for Fe and +0.2 to +0.9 eV for Co (at most 0.3%), and no other element was tested. A distance between such a line and another element's has that error too, and shifts between like compounds should be surer. On the molecules by which we chose the PAW files, r²SCAN's shifts differed on average from those of all-electron PySCF, whose whole core relaxes, by 0.18 eV for Si (7%; 6 molecules; 0.11 eV in the final-state part alone), 0.03 eV for O (2%; 8 molecules; 0.05 eV in the final-state part alone), 0.05 eV for C (1%; 10 molecules; 0.03 eV in the final-state part alone) and 0.15 eV for Al (6%; 6 molecules; 0.09 eV in the final-state part alone). In tests on a few insulators and semiconductors, a line moved by 0.03 eV on average and 0.16 at most with the holes twice as far apart, at the same coverage (21 holes, in PBEsol); by 0.03 eV on average and 0.10 at most with a thicker slab (9 holes, in PBEsol); by 0.01 eV on average and 0.08 at most with a finer k-mesh (15 holes, in PBEsol); by 0.03 eV on average and 0.13 at most with a cutoff of 600 eV and exact projectors (9 holes, in r²SCAN). Between our thin slabs of one compound, the distance of the substrate's own lines from each other varies by up to about 0.4 eV (0.7 in SrTiO₃). No shift of a surface species from a free molecule was checked against measurements, and such a one also has the error of the face's vacuum level. The lines are for this coverage, and include the field of the species in the other cells. In three PBEsol tests outside metals, a quarter of the coverage moved a line by 0.14 to 0.37 eV, or 14 to 27% of the species' change to the vacuum level. A line also depends on its structure: bonds 0.02 Å shorter moved one molecule's Hf 4f by 0.22 eV.", "substrate": {"about": "Its own lines are of a hole on one atom near the clean slab's middle, which is only 3 Å under its outermost atoms, moved by their initial-state shifts to the mean of that element's atoms there.", "binding_energy_eV": {"Al 2p3/2": {"r²SCAN": 78.69, "HSE06": 78.57, "PBEsol": 78.47}, "O 1s": {"r²SCAN": 535.34, "HSE06": 535.24, "PBEsol": 535.46}}, "electronic_permittivity_in_the_slab's_middle_in_r²SCAN": 3.2, "change_of_the_vacuum_level_from_the_clean_face's_in_r²SCAN_eV": -0.26}, "lines": [{"line": "Si 2p3/2", "atom": "Si1", "which_is": "Si in C2H7OSi, bonded to O and 2 C, and to O of the surface", "atoms_like_it_with_itself": 1, "bond_lengths_ang": {"O": [1.77], "C": [1.85, 1.86], "surface O": [1.67]}, "height_over_the_clean_face's_outermost_heavy_atom_ang": 1.9, "binding_energy_eV": {"r²SCAN": 107.37, "HSE06": 107.4, "PBEsol": 107.26}, "shifts": [{"from": "free SiMe3(OH)'s Si bonded to O and 3 C", "eV": {"r²SCAN": 0.9, "HSE06": 0.9, "PBEsol": 0.81}, "initial-state_part_in_r²SCAN_eV": 1.84, "final-state_part_in_r²SCAN_eV": -0.94}], "in_r²SCAN": {"bader_charge_without_and_with_the_hole_e": [2.96, 2.41], "species'_gain_of_bader_electrons_with_the_hole": 0.28, "correction_for_the_hole's_images_already_included_eV": 2.49}}, {"line": "O 1s", "atom": "O2", "which_is": "O in C2H7OSi, bonded to H and Si, and to Al of the surface", "atoms_like_it_with_itself": 1, "bond_lengths_ang": {"H": [0.97], "Si": [1.77], "surface Al": [1.87]}, "height_over_the_clean_face's_outermost_heavy_atom_ang": 2.0, "binding_energy_eV": {"r²SCAN": 539.22, "HSE06": 539.18, "PBEsol": 539.16}, "shifts": [{"from": "the substrate's own line", "eV": {"r²SCAN": 3.89, "HSE06": 3.94, "PBEsol": 3.7}, "initial-state_part_in_r²SCAN_eV": 2.87, "final-state_part_in_r²SCAN_eV": 1.02}, {"from": "free SiMe3(OH)'s O bonded to H and Si", "eV": {"r²SCAN": 1.09, "HSE06": 1.09, "PBEsol": 1.02}, "initial-state_part_in_r²SCAN_eV": 2.18, "final-state_part_in_r²SCAN_eV": -1.09}], "in_r²SCAN": {"bader_charge_without_and_with_the_hole_e": [-1.49, -0.9], "species'_gain_of_bader_electrons_with_the_hole": 0.14, "correction_for_the_hole's_images_already_included_eV": 2.46}}, {"line": "C 1s", "atom": "C3", "which_is": "C in CH3, bonded to 3 H, and to Al of the surface", "atoms_like_it_with_itself": 1, "bond_lengths_ang": {"H": [1.09, 1.1, 1.1], "surface Al": [1.97]}, "height_over_the_clean_face's_outermost_heavy_atom_ang": 2.6, "binding_energy_eV": {"r²SCAN": 288.14, "HSE06": 288.16, "PBEsol": 288.27}, "shifts": [{"from": "free SiMe3(OH)'s C bonded to 3 H and Si", "eV": {"r²SCAN": -1.72, "HSE06": -1.72, "PBEsol": -1.65}, "initial-state_part_in_r²SCAN_eV": -0.66, "final-state_part_in_r²SCAN_eV": -1.06}], "in_r²SCAN": {"bader_charge_without_and_with_the_hole_e": [-0.65, -1.34], "species'_gain_of_bader_electrons_with_the_hole": 0.16, "correction_for_the_hole's_images_already_included_eV": 2.55}}, {"line": "C 1s", "atom": "C4", "which_is": "C in C2H7OSi, bonded to 3 H and Si", "atoms_like_it_with_itself": 2, "bond_lengths_ang": {"H": [1.09, 1.09, 1.09], "Si": [1.85]}, "height_over_the_clean_face's_outermost_heavy_atom_ang": 2.7, "binding_energy_eV": {"r²SCAN": 289.49, "HSE06": 289.51, "PBEsol": 289.52}, "shifts": [{"from": "free SiMe3(OH)'s C bonded to 3 H and Si", "eV": {"r²SCAN": -0.37, "HSE06": -0.37, "PBEsol": -0.39}, "initial-state_part_in_r²SCAN_eV": 0.6, "final-state_part_in_r²SCAN_eV": -0.97}], "in_r²SCAN": {"bader_charge_without_and_with_the_hole_e": [-0.78, -1.43], "species'_gain_of_bader_electrons_with_the_hole": 0.1, "range_of_the_like_atoms'_initial-state_shifts_from_this_one_eV": [0.0, 0.11], "correction_for_the_hole's_images_already_included_eV": 2.56}}, {"line": "O 1s", "atom": "O5", "which_is": "surface O bonded to 2 Al, and to Si of the species", "atoms_like_it_with_itself": 1, "bond_lengths_ang": {"Al": [1.93, 2.03], "species Si": [1.67]}, "height_over_the_clean_face's_outermost_heavy_atom_ang": 0.4, "binding_energy_eV": {"r²SCAN": 536.78, "HSE06": 536.69, "PBEsol": 536.81}, "shifts": [{"from": "the substrate's own line", "eV": {"r²SCAN": 1.44, "HSE06": 1.45, "PBEsol": 1.35}, "initial-state_part_in_r²SCAN_eV": 1.39, "final-state_part_in_r²SCAN_eV": 0.05}], "in_r²SCAN": {"bader_charge_without_and_with_the_hole_e": [-1.67, -0.97], "correction_for_the_hole's_images_already_included_eV": 2.34}}, {"line": "Al 2p3/2", "atom": "Al6", "which_is": "surface Al bonded to 3 O, and to C of the species", "atoms_like_it_with_itself": 1, "bond_lengths_ang": {"O": [1.73, 1.73, 1.93], "species C": [1.97]}, "height_over_the_clean_face's_outermost_heavy_atom_ang": 0.7, "binding_energy_eV": {"r²SCAN": 78.0, "HSE06": 77.93, "PBEsol": 77.93}, "shifts": [{"from": "the substrate's own line", "eV": {"r²SCAN": -0.69, "HSE06": -0.64, "PBEsol": -0.55}, "initial-state_part_in_r²SCAN_eV": -0.95, "final-state_part_in_r²SCAN_eV": 0.26}], "in_r²SCAN": {"bader_charge_without_and_with_the_hole_e": [2.43, 2.77], "correction_for_the_hole's_images_already_included_eV": 2.34}}, {"line": "Al 2p3/2", "atom": "Al7", "which_is": "surface Al bonded to 3 O, and to O of the species", "atoms_like_it_with_itself": 1, "bond_lengths_ang": {"O": [1.7, 1.72, 1.72], "species O": [1.87]}, "height_over_the_clean_face's_outermost_heavy_atom_ang": 0.2, "binding_energy_eV": {"r²SCAN": 78.65, "HSE06": 78.58, "PBEsol": 78.53}, "shifts": [{"from": "the substrate's own line", "eV": {"r²SCAN": -0.04, "HSE06": 0.01, "PBEsol": 0.06}, "initial-state_part_in_r²SCAN_eV": -0.45, "final-state_part_in_r²SCAN_eV": 0.41}], "in_r²SCAN": {"bader_charge_without_and_with_the_hole_e": [2.47, 2.97], "correction_for_the_hole's_images_already_included_eV": 2.24}}, {"line": "Al 2p3/2", "atom": "Al8", "which_is": "surface Al bonded to 5 O", "atoms_like_it_with_itself": 1, "bond_lengths_ang": {"O": [1.81, 1.85, 1.86, 1.87, 1.88]}, "height_over_the_clean_face's_outermost_heavy_atom_ang": -1.5, "binding_energy_eV": {"r²SCAN": 78.93, "HSE06": 78.84, "PBEsol": 78.73}, "shifts": [{"from": "the substrate's own line", "eV": {"r²SCAN": 0.24, "HSE06": 0.26, "PBEsol": 0.26}, "initial-state_part_in_r²SCAN_eV": 0.12, "final-state_part_in_r²SCAN_eV": 0.12}], "in_r²SCAN": {"bader_charge_without_and_with_the_hole_e": [2.5, 2.95], "correction_for_the_hole's_images_already_included_eV": 2.13}}], "agreement_of_the_functionals": {"shifts_whose_sign_they_agree_on": 8, "shifts_whose_sign_they_disagree_on": 0, "other_shifts_within_0.1_eV_of_zero_in_one_or_more": 1, "their_mean_span": "0.10 eV, or 8% of the shifts' mean size"}, "clean_face's_top_atoms'_binding_energies_in_r²SCAN_eV": ["Al bonded to 3 O, 0.0 Å deep: 79.04", "O bonded to 3 Al, 0.1 Å deep: 535.48", "Al bonded to 6 O, 1.0 Å deep: 78.19", "Al bonded to 6 O, 1.3 Å deep: 78.65"], "structure": {"about": "In Å, with z along the outward normal. The atoms with lines are numbered, and the rest of the species and the slab's nearest atoms follow.", "cell_ang": [[12.576, 0.0, 0.0], [-6.288, 10.891, 0.0], [0.0, 0.0, 21.0]], "atoms": ["Si1 0.00 0.00 0.00", "O2 1.69 -0.53 0.03", "C3 -2.95 1.04 0.61", "C4 -0.79 -1.48 0.77", "O5 -0.60 0.35 -1.52", "Al6 -2.44 0.91 -1.29", "Al7 2.29 -0.79 -1.72", "Al8 -0.37 -1.40 -3.41", "H -0.72 -1.42 1.86", "H -0.24 -2.36 0.44", "H -1.84 -1.60 0.50", "H -3.05 2.10 0.87", "H -2.39 0.58 1.43", "H -3.96 0.61 0.65", "C 0.21 1.56 0.99", "H 0.31 1.34 2.06", "H 1.12 2.08 0.66", "H -0.62 2.25 0.86", "H 2.22 0.16 0.45", "O 3.86 -1.35 -2.10", "O 2.02 0.86 -2.16", "O 0.98 -1.80 -2.19", "O -2.46 2.42 -2.12", "O -3.42 -0.23 -2.15", "O 0.01 -2.94 -4.29", "O 0.73 -0.15 -4.21", "O -1.94 -0.85 -4.26", "O -1.51 -2.19 -2.14", "Al 0.48 1.31 -2.93", "O 0.12 2.84 -2.08", "Al 1.43 -3.37 -2.97", "Al -3.06 -1.75 -2.96", "O -5.09 1.75 -2.08", "Al -3.96 2.85 -2.97", "Al -1.29 -3.87 -2.00", "O -0.89 1.74 -4.18", "O 2.52 -2.41 -4.26", "Al 4.99 -0.26 -2.95", "O 3.61 0.22 -4.25", "O 2.93 -3.77 -2.08", "O 4.59 1.27 -2.08", "Al 4.10 -2.83 -3.23", "Al 3.19 1.80 -3.25"]}, "run_times": ["the ground state of a slab in VASP, in PBEsol and then r²SCAN and then HSE06, with its answer to a field (155 atoms): 1,566 s on 16 vCPUs (AMD EPYC).", "a core hole of a slab in VASP, in PBEsol and then r²SCAN and then HSE06, 8 runs (155 atoms): 903 to 1,372 s each on 16 vCPUs (AMD EPYC, Intel Xeon)."]}